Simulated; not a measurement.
{"material": "Ge/ZnSe₀.₆₈₇₅Te₀.₃₁₂₅ on Ge(110)", "family": "junctions between semiconductors of different families", "design": {"substrate": "Ge", "face": "110", "first": "Ge", "second": "ZnSe0.6875Te0.3125"}, "junction": "Ge/ZnSe₀.₆₈₇₅Te₀.₃₁₂₅ on Ge(110)", "substrate": "Ge", "face": "110", "method": "VASP. Each layer is strained to the substrate's lattice and relaxed in r²SCAN+rVV10. Its band edges are HSE06's, plus the shift that spin–orbit coupling gives the valence edge in r²SCAN. A superlattice of the two, relaxed in r²SCAN, lines them up. An alloy's conduction edge is the centre of its lowest unfolded valley. Its valence edge comes from the centre of its cell's three top levels, split again by the standard three-band formula, with its parents' calculated splitting under this strain and the cell's own strength of spin–orbit coupling.", "check_against_measurements": {"summary": "Against 14 measured junctions between families, the barrier for holes missed by 0.38 eV on average and by up to 0.75. Ten have germanium or its tin alloy as one side, six of them from one laboratory, and all ten steps came out too large in size. Only two join a III–V to a II–VI, and both came out about 0.2 eV too small. The other two, with silicon and copper chloride, came out 0.6 eV too small, and silicon-rich layers were left out of these rules after that was seen. Ten were measured on (001), where the offset depends on the interface's make-up, and all were calculated on (110). Barriers for electrons missed by 0.34 on average, their changes were no better than predicting none, and the gaps weren't scored.", "properties": {"barrier for holes": {"bar": "missed, with values 0.38 eV off on average against a bar of 0.34, though its error in a change is 0.17 where predicting no change has 0.49", "least_change_taken_as_resolved": "0.65 eV"}}, "failed": {"barrier for electrons": "an error in a change of 0.34 eV, against a bar of 0.17 and 0.33 for predicting no change"}}, "limits": "The atoms are at rest and the interfaces abrupt. Each layer is taken as coherent and uniform, whether or not it could be grown so. This method's gaps are mostly too small, by up to about 0.3 eV in cubic III–V compounds, 0.5 in cubic II–VI ones and 0.9 in ZnO, so it can close a narrow gap that is really open. Real interfaces between families mix and dope each other, which is left out. Against the centre of the top levels in cells of 256 atoms, in r²SCAN without spin–orbit coupling, an alloy's valence edge was mostly within 0.04 eV, but up to 0.12 too low in alloys of very unlike anions, whose highest, partly localised level lay up to 0.18 above it. The small cell also mixes the valleys, so the conduction edge can lie 0.3 eV above the cell's lowest level, and is then uncertain by about 0.1.", "definition": "A barrier is the step in energy that a carrier meets in passing from the first layer into the second, as the mean of the superlattice's two interfaces. For electrons it is the second layer's conduction edge less the first's, and for holes the first layer's valence edge less the second's.", "barriers_eV": {"HSE06": {"electrons": 0.235, "holes": 1.052}, "HSE06 with spin–orbit coupling": {"electrons": 0.235, "holes": 0.992}}, "alignment_as_calculated": "of type I, with both carriers in the first layer, though its smaller barrier is near enough to zero for the method's error to change the type", "first_layer": {"material": "Ge", "cell": "four atoms", "unstrained_a_by_Vegards_law_A": 5.65, "mean_strain_in_plane_percent": 0.0, "strain_along_growth_axis_percent": -0.0, "mean_tensile_stress_in_plane_GPa": -0.1, "mean_bond_lengths_A": {"Ge–Ge": 2.447}, "band_gap_eV": {"HSE06": 0.812, "HSE06 with spin–orbit coupling": 0.716}, "HSE06_valleys_above_conduction_edge_eV": {"L": [-0.0, -0.0, 0.0, 0.0], "Γ": [0.09], "Δ": [0.24, 0.24, 0.24], "X": [0.44, 0.44, 0.44]}, "r2SCAN_splitting_of_top_two_valence_bands_eV": 0.0, "structure_before_relaxing": {"cell_A": [[3.995, 0.0, 0.0], [0.0, 5.65, 0.0], [0.0, 0.0, 3.995]], "symbols": ["Ge", "Ge", "Ge", "Ge"], "positions_A": [[0.0, 0.0, 0.999], [0.0, 1.412, 2.996], [1.998, 2.825, 2.996], [1.998, 4.238, 0.999]]}, "structure_after_relaxing": {"cell_A": [[3.995, 0.0, 0.0], [0.0, 5.65, 0.0], [0.0, 0.0, 3.995]], "symbols": ["Ge", "Ge", "Ge", "Ge"], "positions_A": [[0.0, 0.0, 0.999], [0.0, 1.412, 2.996], [1.998, 2.825, 2.996], [1.998, 4.238, 0.999]]}}, "second_layer": {"material": "ZnSe0.6875Te0.3125", "cell": "one special quasirandom structure of 32 atoms", "unstrained_a_by_Vegards_law_A": 5.785, "mean_strain_in_plane_percent": -2.33, "strain_along_growth_axis_percent": 1.96, "mean_tensile_stress_in_plane_GPa": -2.7, "mean_bond_lengths_A": {"Zn–Se": 2.443, "Zn–Te": 2.579}, "band_gap_eV": {"HSE06": 2.099, "HSE06 with spin–orbit coupling": 1.943}, "HSE06_valleys_above_conduction_edge_eV": {"Γ": [0.0], "L": [1.13, 1.13, 0.76, 0.74], "X": [1.14, 1.14, 0.84], "Δ": [1.22, 1.23, 0.94]}, "splitting_of_top_two_valence_bands_from_its_parents_under_this_strain_eV": 0.15, "small_cells_own_highest_level_above_the_valence_edge_eV": 0.044, "structure_before_relaxing": {"cell_A": [[7.99, 0.0, 0.0], [0.0, 11.3, 0.0], [0.0, 0.0, 8.298]], "symbols": ["Zn", "Se", "Zn", "Se", "Zn", "Te", "Zn", "Se", "Zn", "Se", "Zn", "Se", "Zn", "Se", "Zn", "Te", "Zn", "Se", "Zn", "Se", "Zn", "Se", "Zn", "Se", "Zn", "Se", "Zn", "Te", "Zn", "Te", "Zn", "Te"], "positions_A": [[0.0, 0.0, 1.037], [0.0, 1.412, 3.112], [1.998, 2.825, 3.112], [1.998, 4.238, 1.037], [0.0, 0.0, 5.186], [0.0, 1.412, 7.261], [1.998, 2.825, 7.261], [1.998, 4.238, 5.186], [0.0, 5.65, 1.037], [0.0, 7.062, 3.112], [1.998, 8.475, 3.112], [1.998, 9.888, 1.037], [0.0, 5.65, 5.186], [0.0, 7.062, 7.261], [1.998, 8.475, 7.261], [1.998, 9.888, 5.186], [3.995, 0.0, 1.037], [3.995, 1.412, 3.112], [5.993, 2.825, 3.112], [5.993, 4.238, 1.037], [3.995, 0.0, 5.186], [3.995, 1.412, 7.261], [5.993, 2.825, 7.261], [5.993, 4.238, 5.186], [3.995, 5.65, 1.037], [3.995, 7.062, 3.112], [5.993, 8.475, 3.112], [5.993, 9.888, 1.037], [3.995, 5.65, 5.186], [3.995, 7.062, 7.261], [5.993, 8.475, 7.261], [5.993, 9.888, 5.186]]}, "structure_after_relaxing": {"cell_A": [[7.99, 0.0, 0.0], [0.0, 11.3, 0.0], [0.0, 0.0, 8.342]], "symbols": ["Zn", "Se", "Zn", "Se", "Zn", "Te", "Zn", "Se", "Zn", "Se", "Zn", "Se", "Zn", "Se", "Zn", "Te", "Zn", "Se", "Zn", "Se", "Zn", "Se", "Zn", "Se", "Zn", "Se", "Zn", "Te", "Zn", "Te", "Zn", "Te"], "positions_A": [[0.091, 0.047, 1.146], [0.012, 1.493, 3.098], [1.996, 2.88, 3.127], [1.994, 4.213, 1.074], [0.005, 0.142, 5.092], [0.013, 1.464, 7.312], [2.081, 2.985, 7.295], [1.99, 4.215, 5.179], [0.001, 5.615, 1.05], [0.018, 6.95, 3.114], [1.999, 8.389, 3.041], [2.006, 9.867, 1.08], [0.009, 5.637, 5.209], [0.027, 6.943, 7.315], [1.907, 8.495, 7.396], [2.002, 9.857, 5.186], [3.909, 0.11, 1.054], [3.98, 1.473, 3.118], [5.991, 2.86, 3.119], [6.0, 4.209, 1.075], [3.985, 0.198, 5.223], [3.978, 1.479, 7.325], [5.907, 2.954, 7.311], [5.995, 4.215, 5.184], [4.0, 5.56, 1.141], [3.97, 6.957, 3.112], [5.984, 8.299, 3.122], [5.987, 9.867, 1.075], [3.982, 5.586, 5.113], [3.981, 6.96, 7.312], [6.099, 8.413, 7.299], [5.985, 9.867, 5.177]]}}, "superlattice_before_relaxing": {"cell_A": [[7.99, 0.0, 0.0], [0.0, 11.3, 0.0], [0.0, 0.0, 32.664]], "symbols": ["Ge", "Ge", "Ge", "Ge", "Ge", "Ge", "Ge", "Ge", "Ge", "Ge", "Ge", "Ge", "Ge", "Ge", "Ge", "Ge", "Ge", "Ge", "Ge", "Ge", "Ge", "Ge", "Ge", "Ge", "Ge", "Ge", "Ge", "Ge", "Ge", "Ge", "Ge", "Ge", "Ge", "Ge", "Ge", "Ge", "Ge", "Ge", "Ge", "Ge", "Ge", "Ge", "Ge", "Ge", "Ge", "Ge", "Ge", "Ge", "Ge", "Ge", "Ge", "Ge", "Ge", "Ge", "Ge", "Ge", "Ge", "Ge", "Ge", "Ge", "Ge", "Ge", "Ge", "Ge", "Zn", "Se", "Zn", "Se", "Zn", "Te", "Zn", "Se", "Zn", "Se", "Zn", "Se", "Zn", "Se", "Zn", "Te", "Zn", "Se", "Zn", "Se", "Zn", "Se", "Zn", "Se", "Zn", "Se", "Zn", "Te", "Zn", "Te", "Zn", "Te", "Zn", "Se", "Zn", "Se", "Zn", "Te", "Zn", "Se", "Zn", "Se", "Zn", "Se", "Zn", "Se", "Zn", "Te", "Zn", "Se", "Zn", "Se", "Zn", "Se", "Zn", "Se", "Zn", "Se", "Zn", "Te", "Zn", "Te", "Zn", "Te"], "positions_A": [[7.99, 0.0, 0.999], [7.99, 1.412, 2.996], [1.998, 2.825, 2.996], [1.998, 4.238, 0.999], [7.99, 0.0, 4.994], [7.99, 1.412, 6.992], [1.998, 2.825, 6.992], [1.998, 4.238, 4.994], [7.99, 0.0, 8.989], [7.99, 1.412, 10.987], [1.998, 2.825, 10.987], [1.998, 4.238, 8.989], [7.99, 0.0, 12.984], [7.99, 1.412, 14.982], [1.998, 2.825, 14.982], [1.998, 4.238, 12.984], [7.99, 5.65, 0.999], [7.99, 7.062, 2.996], [1.998, 8.475, 2.996], [1.998, 9.888, 0.999], [7.99, 5.65, 4.994], [7.99, 7.062, 6.992], [1.998, 8.475, 6.992], [1.998, 9.888, 4.994], [7.99, 5.65, 8.989], [7.99, 7.062, 10.987], [1.998, 8.475, 10.987], [1.998, 9.888, 8.989], [7.99, 5.65, 12.984], [7.99, 7.062, 14.982], [1.998, 8.475, 14.982], [1.998, 9.888, 12.984], [3.995, 0.0, 0.999], [3.995, 1.412, 2.996], [5.993, 2.825, 2.996], [5.993, 4.238, 0.999], [3.995, 0.0, 4.994], [3.995, 1.412, 6.992], [5.993, 2.825, 6.992], [5.993, 4.238, 4.994], [3.995, 0.0, 8.989], [3.995, 1.412, 10.987], [5.993, 2.825, 10.987], [5.993, 4.238, 8.989], [3.995, 0.0, 12.984], [3.995, 1.412, 14.982], [5.993, 2.825, 14.982], [5.993, 4.238, 12.984], [3.995, 5.65, 0.999], [3.995, 7.062, 2.996], [5.993, 8.475, 2.996], [5.993, 9.888, 0.999], [3.995, 5.65, 4.994], [3.995, 7.062, 6.992], [5.993, 8.475, 6.992], [5.993, 9.888, 4.994], [3.995, 5.65, 8.989], [3.995, 7.062, 10.987], [5.993, 8.475, 10.987], [5.993, 9.888, 8.989], [3.995, 5.65, 12.984], [3.995, 7.062, 14.982], [5.993, 8.475, 14.982], [5.993, 9.888, 12.984], [0.091, 0.047, 17.126], [0.012, 1.493, 19.078], [1.996, 2.88, 19.107], [1.994, 4.213, 17.054], [0.005, 0.142, 21.073], [0.013, 1.464, 23.292], [2.081, 2.985, 23.276], [1.99, 4.215, 21.16], [0.001, 5.615, 17.03], [0.018, 6.95, 19.095], [1.999, 8.389, 19.021], [2.006, 9.867, 17.061], [0.009, 5.637, 21.19], [0.027, 6.943, 23.296], [1.907, 8.495, 23.377], [2.002, 9.857, 21.166], [3.909, 0.11, 17.035], [3.98, 1.473, 19.098], [5.991, 2.86, 19.099], [6.0, 4.209, 17.056], [3.985, 0.198, 21.204], [3.978, 1.479, 23.305], [5.907, 2.954, 23.291], [5.995, 4.215, 21.165], [4.0, 5.56, 17.121], [3.97, 6.957, 19.092], [5.984, 8.299, 19.102], [5.987, 9.867, 17.056], [3.982, 5.586, 21.094], [3.981, 6.96, 23.292], [6.099, 8.413, 23.279], [5.985, 9.867, 21.157], [0.091, 0.047, 25.468], [0.012, 1.493, 27.42], [1.996, 2.88, 27.449], [1.994, 4.213, 25.396], [0.005, 0.142, 29.415], [0.013, 1.464, 31.634], [2.081, 2.985, 31.618], [1.99, 4.215, 29.502], [0.001, 5.615, 25.372], [0.018, 6.95, 27.436], [1.999, 8.389, 27.363], [2.006, 9.867, 25.403], [0.009, 5.637, 29.532], [0.027, 6.943, 31.638], [1.907, 8.495, 31.719], [2.002, 9.857, 29.508], [3.909, 0.11, 25.376], [3.98, 1.473, 27.44], [5.991, 2.86, 27.441], [6.0, 4.209, 25.398], [3.985, 0.198, 29.546], [3.978, 1.479, 31.647], [5.907, 2.954, 31.633], [5.995, 4.215, 29.507], [4.0, 5.56, 25.463], [3.97, 6.957, 27.434], [5.984, 8.299, 27.444], [5.987, 9.867, 25.398], [3.982, 5.586, 29.436], [3.981, 6.96, 31.634], [6.099, 8.413, 31.621], [5.985, 9.867, 29.499]]}, "superlattice_after_relaxing": {"cell_A": [[7.99, 0.0, 0.0], [0.0, 11.3, 0.0], [0.0, 0.0, 32.664]], "symbols": ["Ge", "Ge", "Ge", "Ge", "Ge", "Ge", "Ge", "Ge", "Ge", "Ge", "Ge", "Ge", "Ge", "Ge", "Ge", "Ge", "Ge", "Ge", "Ge", "Ge", "Ge", "Ge", "Ge", "Ge", "Ge", "Ge", "Ge", "Ge", "Ge", "Ge", "Ge", "Ge", "Ge", "Ge", "Ge", "Ge", "Ge", "Ge", "Ge", "Ge", "Ge", "Ge", "Ge", "Ge", "Ge", "Ge", "Ge", "Ge", "Ge", "Ge", "Ge", "Ge", "Ge", "Ge", "Ge", "Ge", "Ge", "Ge", "Ge", "Ge", "Ge", "Ge", "Ge", "Ge", "Zn", "Se", "Zn", "Se", "Zn", "Te", "Zn", "Se", "Zn", "Se", "Zn", "Se", "Zn", "Se", "Zn", "Te", "Zn", "Se", "Zn", "Se", "Zn", "Se", "Zn", "Se", "Zn", "Se", "Zn", "Te", "Zn", "Te", "Zn", "Te", "Zn", "Se", "Zn", "Se", "Zn", "Te", "Zn", "Se", "Zn", "Se", "Zn", "Se", "Zn", "Se", "Zn", "Te", "Zn", "Se", "Zn", "Se", "Zn", "Se", "Zn", "Se", "Zn", "Se", "Zn", "Te", "Zn", "Te", "Zn", "Te"], "positions_A": [[7.992, 0.016, 1.178], [7.993, 1.571, 3.051], [1.996, 2.971, 3.013], [2.015, 4.287, 0.961], [7.993, 0.142, 5.033], [7.995, 1.565, 7.017], [2.0, 2.977, 7.016], [2.002, 4.378, 5.012], [7.993, 0.146, 9.006], [7.99, 1.549, 11.003], [2.0, 2.954, 11.01], [2.001, 4.381, 9.018], [7.992, 0.159, 13.008], [8.014, 1.463, 15.072], [2.0, 2.869, 14.889], [2.001, 4.402, 12.985], [7.991, 5.661, 1.094], [7.992, 7.238, 2.984], [2.005, 8.648, 3.025], [1.984, 9.931, 0.946], [7.994, 5.793, 4.978], [7.995, 7.203, 6.99], [2.002, 8.618, 7.027], [1.999, 10.033, 5.033], [7.994, 5.795, 8.995], [7.989, 7.207, 10.994], [2.001, 8.616, 11.024], [2.0, 10.033, 9.024], [7.998, 5.803, 12.996], [7.999, 7.084, 15.074], [1.999, 8.497, 14.911], [2.0, 10.051, 13.016], [3.997, 0.025, 1.053], [3.998, 1.563, 2.98], [6.0, 2.972, 3.01], [5.978, 4.285, 0.952], [3.998, 0.142, 4.991], [3.997, 1.564, 6.993], [5.997, 2.975, 7.02], [5.994, 4.379, 5.013], [3.999, 0.146, 8.994], [4.002, 1.548, 11.004], [5.997, 2.965, 11.026], [5.995, 4.383, 9.024], [3.999, 0.16, 13.021], [3.975, 1.46, 15.099], [5.994, 2.831, 14.932], [5.995, 4.391, 13.027], [3.997, 5.656, 1.219], [3.998, 7.245, 3.058], [5.99, 8.648, 3.032], [6.01, 9.932, 0.961], [3.997, 5.793, 5.024], [3.997, 7.204, 7.016], [5.995, 8.614, 7.016], [5.997, 10.034, 5.033], [3.998, 5.794, 9.007], [4.003, 7.208, 10.994], [5.995, 8.625, 10.993], [5.997, 10.035, 9.001], [3.994, 5.803, 12.985], [3.991, 7.088, 15.05], [5.996, 8.451, 14.827], [5.996, 10.046, 12.983], [0.105, 0.048, 16.988], [0.012, 1.365, 19.058], [2.002, 2.748, 19.09], [1.999, 4.142, 17.033], [0.006, 0.009, 21.048], [0.008, 1.317, 23.276], [2.076, 2.835, 23.265], [1.989, 4.072, 21.151], [-0.003, 5.611, 16.968], [0.013, 6.784, 19.14], [1.99, 8.213, 19.005], [2.002, 9.759, 17.072], [0.008, 5.488, 21.219], [0.023, 6.812, 23.298], [1.906, 8.358, 23.336], [1.998, 9.718, 21.126], [3.902, 0.058, 17.04], [3.979, 1.343, 19.153], [5.984, 2.724, 19.097], [5.993, 4.132, 17.056], [3.978, 0.057, 21.232], [3.976, 1.336, 23.316], [5.905, 2.809, 23.269], [5.991, 4.079, 21.156], [4.002, 5.601, 16.916], [3.966, 6.785, 19.06], [5.98, 8.122, 19.09], [5.996, 9.789, 17.089], [3.977, 5.443, 21.077], [3.98, 6.826, 23.27], [6.096, 8.281, 23.246], [5.982, 9.733, 21.119], [0.084, -0.096, 25.453], [0.012, 1.356, 27.403], [1.999, 2.748, 27.414], [1.991, 4.081, 25.369], [-0.001, -0.021, 29.383], [-0.002, 1.392, 31.58], [2.098, 2.935, 31.662], [1.99, 4.065, 29.471], [-0.007, 5.477, 25.36], [0.01, 6.807, 27.419], [1.987, 8.245, 27.305], [2.0, 9.726, 25.359], [0.002, 5.476, 29.499], [0.003, 6.888, 31.576], [1.888, 8.466, 31.733], [1.997, 9.705, 29.439], [3.909, -0.04, 25.366], [3.975, 1.332, 27.414], [5.983, 2.715, 27.391], [5.994, 4.073, 25.363], [3.985, 0.027, 29.496], [3.996, 1.364, 31.576], [5.891, 2.944, 31.639], [5.99, 4.071, 29.438], [3.999, 5.429, 25.442], [3.959, 6.813, 27.424], [5.974, 8.153, 27.427], [5.984, 9.719, 25.379], [3.981, 5.433, 29.429], [4.001, 6.94, 31.588], [6.116, 8.467, 31.761], [5.984, 9.711, 29.484]]}, "run_times": ["r²SCAN+rVV10 relaxation of a strained layer in VASP, 2 runs (4 to 32 atoms): 65 to 2,130 s each on 16 vCPUs (AMD EPYC, Intel Xeon).", "r²SCAN and HSE06 levels of a strained layer in VASP, 2 runs (4 to 32 atoms): 246 to 2,408 s each on 16 vCPUs (AMD EPYC, Intel Xeon).", "r²SCAN levels of a strained layer, without and with spin–orbit coupling, in VASP, 2 runs (4 to 32 atoms): 62 to 551 s each on 16 vCPUs (AMD EPYC, Intel Xeon).", "r²SCAN relaxation of the superlattice in VASP (128 atoms): 3,855 s on 60 vCPUs (AMD EPYC)."]}